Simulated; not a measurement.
{"formula": "Co2AuSn4", "space_group": "R-3m", "property": "electric field gradients and quadrupole couplings", "method": {"name": "r²SCAN", "program": "dft", "known_error": "These runs use's own PAW data, which differ from the ground state's."}, "notes": ["The gradients are for atoms at rest. Vzz is the tensor's principal value of largest size. A coupling is the size of eQVzz/h, for the isotope's tabulated quadrupole moment Q (Stone, IAEA, INDC(NDS)-0833, 2021). A site's number counts its element's sites in the structure's order.", "Spin–orbit coupling is left out, which can move the gradients at and beside Au and Sn. In our tests it moved some heavy elements' by next to nothing, and Bi's in Bi₂Se₃ by over half.", "The remaining notes are on the crystal's structure and ground state.", "r²SCAN puts the magnetic metals Cr, Fe and Co too low in energy beside many of their compounds, so one that has been made can seem unstable, most of all where that element is among its competing phases. r²SCAN puts grey tin, the reference for Sn, about 0.1 eV per atom too far below white tin, the metal (against the real difference in Mehl et al., arXiv:2010.07168). So a metal's formation energy can be about 0.1 eV too high for each Sn atom, as our fit to measured intermetallics also finds, with a wide scatter. That changes its energy above the hull only where elemental Sn is a competing phase."], "caution": "Some of these results are doubtful; see the notes after them.", "structure": {"cell": {"a": 4.158, "c": 27.092}, "sites": [["Co", "6c", 0, 0, 0.0987], ["Au", "3a", 0, 0, 0], ["Sn", "6c", 0, 0, 0.1989], ["Sn", "6c", 0, 0, 0.3908]], "relaxed_in": "r²SCAN", "starting_structure": "a calculated one from the Alexandria database"}, "values": {"sites": {"Co": {"Vzz_1e21_V_per_m2": -1.21, "asymmetry": 0.0, "isotope": "59Co", "quadrupole_coupling_size_MHz": 12.2, "highest_NQR_line_MHz": 2.62}, "Au": {"Vzz_1e21_V_per_m2": -31.3, "asymmetry": 0.0, "Vzz_axis": "along c (towards a neighbouring Co)", "isotope": "197Au", "quadrupole_coupling_size_MHz": 414, "highest_NQR_line_MHz": 207}, "Sn1": {"Vzz_1e21_V_per_m2": 0.6, "asymmetry": 0.0}, "Sn2": {"Vzz_1e21_V_per_m2": 12.6, "asymmetry": 0.0}}}, "ground_state": {"method": "r²SCAN", "program": "dft", "energy_above_hull_meV_per_atom": 48, "magnetic_order": "none"}, "notes_on_the_results": {"notes": ["By Löwdin's projections in the DFT code, Au's d orbitals hold 9.60 electrons, and dxy + dx²−y² − (dxz + dyz)/2 − dz² is +0.03, with z along the axis of Vzz. These counts move charge from anions to cations, so they compare only between sites with like neighbours, and to about 0.03 electron. A positive imbalance makes Vzz more positive, but uneven p orbitals, which aren't counted, often outweigh it.", "The gradient at Au is less sure than the known error says. Those of linear gold(I) were 11 to 38% too small, and those of square-planar gold(III) up to 1.9 mm/s off, most of all where the measured one is near zero.", "At Co, Sn1 and Sn2, a coarser mesh of k-points may change the gradient by up to a quarter, or by 0.04 × 10²¹ V/m² where it is small."]}, "run_times": {"this_property": ["r²SCAN single point with electric field gradients (7 atoms, 3,267 k-points): 92 s on 4 vCPUs (Intel Xeon).", "r²SCAN single point with electric field gradients on a coarser k-mesh as a check (7 atoms, 1,350 k-points): 65 s on 4 vCPUs (Intel Xeon).", "r²SCAN single point (7 atoms, 722 k-points): 19 s on 4 vCPUs (AMD EPYC).", "Together these used 12 vCPU-minutes."]}}